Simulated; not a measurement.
{"formula": "MgV2O4", "space_group": "P-1", "property": "band gap", "method": {"name": "HSE06, without phonons or spin–orbit coupling", "program": "dft", "known_error": "In our tests on seven magnetic oxides of Ti or V, HSE06's gap was 0.9 to 2.2 eV wider than the measured one."}, "notes": ["Whether the gap is direct is judged in the zone of the magnetic cell, which is twice as large as the crystal's primitive cell and folds its bands.", "Excitations within a partly filled d shell can absorb light far below this gap.", "The remaining notes are on the crystal's structure and ground state.", "r²SCAN+U can choose the wrong magnetic order, or give one to a crystal that really has none.", "With a U, an order of the d orbitals can distort a crystal far more than it really does."], "values": {"band_gap_eV": 2.52, "gap_type": "indirect", "least_direct_gap_eV": 2.81, "sizes_of_the_largest_moments_within_atomic_spheres_μB": {"V": 1.47}}, "measured": ["Measured on MgV2O4 (tetragonally distorted spinel, I-4m2): ordered moment 0.47 μB (for V, neutron diffraction)."], "structure": {"cell": {"a": 2.959, "b": 5.135, "c": 5.189, "alpha": 103.39, "beta": 105.72, "gamma": 90.68}, "sites": [["Mg", "1a", 0, 0, 0], ["V", "2i", 0.2359, 0.7339, 0.4615], ["O", "2i", 0.142, 0.3515, 0.2966], ["O", "2i", 0.3748, 0.1062, 0.7409]], "relaxed_in": "r²SCAN+U (U = 1 eV on V)", "starting_structure": "a calculated one from the Materials Project"}, "ground_state": {"method": "r²SCAN+U", "program": "dft", "energy_above_hull_meV_per_atom": 57, "band_gap_eV": 1.06, "magnetic_order": "antiferromagnetic"}, "notes_on_the_results": {"notes": ["The remaining notes are on the crystal's structure and ground state.", "The crystal's relaxation began in space group C2/m with 7 atoms in the primitive cell, and didn't keep that symmetry.", "The crystal lies 57 meV per atom above another structure of this formula, one from the Materials Project in space group I4_1/a."]}, "run_times": {"this_property": ["HSE06 single point with band energies (14 atoms, 48 k-points, bands at 6 k-points, spin-polarised): 31 s on 16 vCPUs (AMD EPYC)."]}}